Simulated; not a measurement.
{"formula": "ZnBeTe2", "space_group": "Cm", "property": "band gap under pressure", "method": {"name": "r²SCAN+rVV10, from cells of slightly less and more volume with the shape and atoms relaxed, at 0 K", "program": "dft", "known_error": "In our tests of r²SCAN on nine mostly stiff crystals without moments, the gap's dE/d ln V was on average 1.0 eV from the measured one and its dE/dP 7 meV per GPa, though a soft crystal's error per GPa can be many times that."}, "notes": ["The slopes leave out spin–orbit coupling, which can change them.", "The remaining notes are on the crystal's structure and ground state.", "The gap in r²SCAN+rVV10 is typically 20 to 30% too narrow, by our tests.", "With spin–orbit coupling a gap in r²SCAN+rVV10 is usually too narrow, so it needn't be nearer the real one than the gap without."], "caution": "Some of these results are doubtful; see the notes after them.", "structure": {"cell": {"a": 13.708, "b": 4.135, "c": 7.194, "beta": 99.76}, "sites": [["Zn", "2a", 0, 0, 0], ["Zn", "2a", 0.2452, 0, 0.7389], ["Be", "2a", 0.4945, 0, 0.4875], ["Be", "2a", 0.7491, 0, 0.249], ["Te", "2a", 0.1941, 0, 0.074], ["Te", "2a", 0.439, 0, 0.7916], ["Te", "2a", 0.6757, 0, 0.5368], ["Te", "2a", 0.9306, 0, 0.3193]], "relaxed_in": "r²SCAN+rVV10", "starting_structure": "a calculated one from the Alexandria database"}, "values": {"gap_slope_with_pressure_meV_per_GPa": -36.8, "gap_slope_with_log_volume_eV": 2.07, "least_direct_gap_slope_with_log_volume_eV": null, "hydrostatic_bulk_modulus_GPa": 56.4}, "ground_state": {"method": "r²SCAN+rVV10", "program": "dft", "energy_above_hull_meV_per_atom": 12, "band_gap_eV": 2.31, "band_gap_with_spin_orbit_eV": 2.05, "magnetic_order": "none"}, "notes_on_the_results": {"notes": ["With 2% less and more volume (steps of 0.02 in ln V), and the shape and atoms relaxed, the pressure changes by +1.18 and −1.08 GPa, which is a bulk modulus of 56.4 GPa. Each 1% of volume changes a by 0.33%, b by 0.35% and c by 0.32%, and the angles too.", "The r²SCAN+rVV10 gap changes by −44 meV when squeezed and by +39 meV when stretched, so dE/d ln V is 2.07 eV and dE/dP is −36.8 meV per GPa.", "The least direct gap changes by −34 meV when squeezed and by +4 meV when stretched. Those make no single slope. The squeezed side alone gives a dE/d ln V of 1.71 eV and the stretched side 0.21, and neither counts as a result."]}, "run_times": {"this_property": ["r²SCAN+rVV10 relaxation in a fixed cell, 7 runs (8 atoms, 192 k-points): from 10 s (1 step) to 20 s (4 steps) on 16 vCPUs (AMD EPYC), summing to 1.9 min.", "r²SCAN+rVV10 single point with band energies, 3 runs (8 atoms, bands at 55 k-points): from 15 s (60 k-points) to 18 s (48 k-points) on 4 vCPUs (AMD EPYC), summing to 50 s.", "Together these used 33 vCPU-minutes."]}}